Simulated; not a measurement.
{"formula": "Y4MgS5", "space_group": "I4/m", "property": "relaxed structure and formation energy", "method": {"name": "r²SCAN", "program": "dft", "known_error": "On compounds other than oxides and halides in our tests, it missed measured formation enthalpies by 0.06 eV per atom and volumes by 1.6% on average. Its competing phases and elements may have used any of our builds. Put on one zero, their energies agreed within 0.13 meV per atom in nine of ten, but about one magnetic run in fifty ended in another state."}, "notes": ["A learned potential took the relaxation's first steps, and DFT finished it. No distortion of lower symmetry was looked for, except any that an order of spins or orbitals brings, so the crystal may be unstable against one.", "The hull is built from a list of measured and predicted phases of these elements, in the same method. Most of those were relaxed by a learned potential and then loosely by DFT, which in a few left the potential's cell as it was.", "In our tests the cohesive energies of 22 transition metals missed by 0.4 eV per atom on average, and a compound carries its elements' errors in proportion.", "The states at the Fermi level are averaged over about 0.1 eV.", "A label such as S1 counts that element's sites, in the structure's order.", "The formation energy is relative to hcp Y (ferromagnetic in r²SCAN, unlike the real metal; the moments lower that metal by about 40 meV per Y atom), hcp Mg and orthorhombic S₈.", "Our list of phases has no other structure of this formula, so none was compared."], "structure": {"cell": {"a": 8.65, "c": 5.488}, "sites": [["Y", "8h", 0.1973, 0.4021, 0], ["Mg", "2a", 0, 0, 0], ["S", "2b", 0, 0, 0.5], ["S", "8h", 0.0956, 0.7153, 0]], "relaxed_in": "r²SCAN", "before_relaxation": {"source": "a calculated one from the Alexandria database", "space_group": "I4/m", "cell": {"a": 8.678, "c": 5.506}, "sites": [["Y", "8h", 0.1957, 0.4031, 0], ["Mg", "2a", 0, 0, 0], ["S", "2b", 0, 0, 0.5], ["S", "8h", 0.0963, 0.7165, 0]]}}, "values": {"formation_energy_eV_per_atom": -2.099, "energy_above_hull_meV_per_atom": 55, "cohesive_energy_eV_per_atom": 5.4, "band_gap_eV": 0.0, "states_at_fermi_level_per_eV_per_atom": 0.34, "unenhanced_sommerfeld_coefficient_mJ_per_K2_per_mol_of_atoms": 0.79, "density_g_per_cm3": 4.37, "volume_Å3_per_atom": 20.53, "magnetic_order": "none", "dimensions_of_bonding": 3, "is_polar": false, "nearest_neighbours_Å": {"Mg–S": 2.6, "Y–S": 2.73}, "neighbours": {"Y": "6 S at 2.73 to 2.85 Å [YS₆ octahedron, angles 84 to 94°]", "Mg": "6 S (4 at 2.60 and 2 at 2.74 Å) [MgS₆ octahedron]", "S1": "2 Mg at 2.74 Å and 4 Y at 2.75 Å", "S2": "1 Mg at 2.60 Å and 5 Y at 2.73 to 2.85 Å"}, "shortest_distances_of_other_pairs_Å": {"Y–Y": 3.81, "Y–Mg": 3.87}, "lowest_mixture_of_other_formulas": [{"formula": "Y7S8", "space_group": "Fm-3m", "share_of_atoms": 0.857, "formation_energy_eV_per_atom": -2.345, "structure_is_by_analogy": true}, {"formula": "MgS", "space_group": "Fm-3m", "share_of_atoms": 0.086, "formation_energy_eV_per_atom": -1.677, "structure_is_from": "the Materials Project"}, {"formula": "Mg", "share_of_atoms": 0.057}], "energy_above_that_mixture_meV_per_atom": 55}, "notes_on_the_results": {"notes": ["Through its 6 S, Y shares edges with 9 Y and 3 Mg, and corners with 5 Y (Y–S–Y 173 to 180°) and 1 Mg. Through its 6 S, Mg shares edges with 12 Y, and corners with 4 Y and 2 Mg (Mg–S–Mg 180°).", "No lower state came from starting with parallel spins."]}, "run_times": {"relaxation_and_ground_state": ["The learned potential PET-MAD, first guess at the structure, which DFT may not use (10 atoms): 12 s on 4 vCPUs (AMD EPYC).", "r²SCAN single point, 5 runs (10 atoms): from 8 s (160 k-points, light settings) to 18 s (160 k-points, spin-polarised, light settings) on 4 vCPUs (AMD EPYC), summing to 63 s.", "r²SCAN relaxation (10 atoms, 180 k-points, 5 steps): 8 s on 16 vCPUs (AMD EPYC).", "r²SCAN single point with band energies (10 atoms, 256 k-points, bands at 191 k-points): 14 s on 16 vCPUs (AMD EPYC).", "Together these used 11 vCPU-minutes."]}}